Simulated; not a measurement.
{"formula": "La2MnPd3Ge4", "space_group": "P-4m2", "property": "magnetic moments under pressure", "method": {"name": "r²SCAN, from cells of slightly less and more volume with the shape and atoms relaxed, at 0 K", "program": "dft", "known_error": "In our tests of r²SCAN on three strongly magnetic metals, the net moment's fall with pressure was within 12% of the measured one in two of them, but three times too small in YFe₂, and in 29 crystals whose d ln m/d ln V was 1 or more, another meta-GGA found no magnetic order in half, and typically differed by a factor of two in the rest."}, "notes": ["The remaining notes are on the crystal's structure and ground state.", "r²SCAN can give a metal moments that are too large, or that the real one lacks, and can choose the wrong order."], "values": {"log_moment_slope_with_log_volume": 0.42, "hydrostatic_bulk_modulus_GPa": 107}, "structure": {"cell": {"a": 4.332, "c": 10.462}, "sites": [["La", "2g", 0, 0.5, 0.2547], ["Mn", "1a", 0, 0, 0], ["Pd", "1b", 0.5, 0.5, 0], ["Pd", "2g", 0, 0.5, 0.6241], ["Ge", "1c", 0.5, 0.5, 0.5], ["Ge", "1d", 0, 0, 0.5], ["Ge", "2g", 0, 0.5, 0.865]], "relaxed_in": "r²SCAN", "starting_structure": "a calculated one from the Alexandria database"}, "ground_state": {"method": "r²SCAN", "program": "dft", "energy_above_hull_meV_per_atom": 19, "magnetic_order": "antiferromagnetic"}, "notes_on_the_results": {"notes": ["With 2% less and more volume (steps of 0.02 in ln V), and the shape and atoms relaxed, in the same magnetic order, the pressure changes by +2.23 and −2.04 GPa, which is a bulk modulus of 107 GPa. Each 1% of volume changes a by 0.35% and c by 0.29%.", "The integral of the spin density's size, which is 0.49 μB per atom, changes by −0.86% when squeezed and by +0.80% when stretched, so d ln m/d ln V is 0.42."]}, "run_times": {"this_property": ["r²SCAN relaxation in a fixed cell, 5 runs (20 atoms, 256 k-points, spin-polarised): from 65 s (1 step) to 1.9 min (4 steps) on 16 vCPUs (AMD EPYC), summing to 7.6 min."]}}